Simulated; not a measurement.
{"formula": "Na2CrUS4", "space_group": "P2/m", "property": "magnetic ground state among collinear orders", "method": {"name": "r²SCAN", "program": "dft", "known_error": "On compounds of Ce, Yb and the actinides in our tests, it told rightly whether a magnet has a net moment or is an antiferromagnet in 29 of 41, and gave moments to 30 of 43 that have no magnetic order. Its competing phases and elements may have used any of our builds. Put on one zero, their energies agreed within 0.13 meV per atom in nine of ten, but about one magnetic run in fifty ended in another state."}, "notes": ["The moments are spins alone, and a site's is that within a sphere whose radius is about 0.4 of its atom's shortest bond.", "A label such as S1 counts that element's sites, in the structure's order.", "A partly filled 5f shell has several states in r²SCAN, and a calculation can end in one that is up to 0.1 eV per atom above the lowest, with another gap and another ranking of the magnetic orders.", "The moments on uranium are the spins alone, without the orbital moment, which opposes the spin and is usually as large or larger. The real moments on uranium, and their order, may be quite different, or they may vanish.", "r²SCAN puts the filled 5f levels of uranium too high and the empty ones too low, so the real gap may be much wider than r²SCAN's.", "r²SCAN puts the magnetic metals Cr, Fe and Co too low in energy beside many of their compounds, so this crystal's energy above the hull may be too high."], "caution": "Some of these results are doubtful; see the notes after them.", "values": {"magnetic_order": "ferromagnetic", "kind_of_order_is_decided_in_this_method": false, "net_moment_μB_per_formula_unit": 6.0, "magnetisation_T": 0.41, "site_moments_μB": {"Cr": 3.42, "U": 2.05, "S1": -0.08, "S2": -0.03}, "list_of_orders": [{"order": "parallel spins", "energy_meV_per_magnetic_atom": 0}, {"order": "spins opposed in none of the Cr–Cr pairs at 3.83 Å, none of the Cr–U pairs at 3.84 Å, all at 7.01 Å and all of the Cr–Cr pairs at 7.08 Å", "energy_meV_per_magnetic_atom": 1.0}, {"order": "spins opposed in half of the Cr–Cr pairs at 3.83 Å, 1/4 of the Cr–U pairs at 3.84 Å, 1/4 at 7.01 Å and none of the Cr–Cr pairs at 7.08 Å", "energy_meV_per_magnetic_atom": 18.8}, {"order": "spins opposed in all of the Cr–Cr pairs at 3.83 Å, half of the Cr–U pairs at 3.84 Å, half at 7.01 Å and all of the Cr–Cr pairs at 7.08 Å", "energy_meV_per_magnetic_atom": 27}, {"order": "Cr opposed to U (spins opposed in none of the Cr–Cr pairs at 3.83 Å, all of the Cr–U pairs at 3.84 Å, all at 7.01 Å and none of the Cr–Cr pairs at 7.08 Å)", "energy_meV_per_magnetic_atom": 51}]}, "structure": {"cell": {"a": 6.656, "b": 3.826, "c": 7.085, "beta": 109.65}, "sites": [["Na", "1a", 0, 0, 0], ["Na", "1e", 0.5, 0.5, 0], ["Cr", "1f", 0, 0.5, 0.5], ["U", "1g", 0.5, 0, 0.5], ["S", "2m", 0.2173, 0, 0.703], ["S", "2n", 0.2591, 0.5, 0.258]], "relaxed_in": "r²SCAN", "starting_structure": "a calculated one from the Alexandria database"}, "ground_state": {"method": "r²SCAN", "program": "dft", "energy_above_hull_meV_per_atom": 50}, "notes_on_the_results": {"notes": ["By their coarse meshes of k-points, the list's energies can be several meV off.", "The magnetic order is undecided, since the lowest states are too close to rank with confidence. One of them has opposed spins and no net moment, and the values are for another.", "This is the lowest state found from 11 collinear starts. The list's distances and energies, per Cr or U atom, are from rougher runs with fewer k-points, on the structure relaxed from parallel spins. With the full k-points, and relaxed only where that promised a gain, the best other state lies 0.7 meV per Cr or U atom higher. The list leaves out further states, from +28 up.", "A further run with spin–orbit coupling isn't counted, since we couldn't show that it has the same state of the electrons.", "The electrons can settle in several states here, whose bands differ. The runs for the bands were checked against the state that gives the energy, by their energy and their gap on its k-mesh.", "A further start on the same structure and k-points, with the DFT code's light search for a lower state, ended at the same energy. That search tries few states, and is no full test of this one's stability, so there may be a lower one, with other bands."]}}